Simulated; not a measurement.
{"formula": "Na3Nd2YTe6", "space_group": "C2/m", "property": "refractive index and optical absorption", "method": {"name": "r²SCAN+rVV10 by independent particles, moved to HSE06's gap, without excitons, local fields, phonons or spin–orbit coupling", "program": "our DFT code", "known_error": "We have no test with 4f electrons held in the core, and in our tests on 54 other crystals with direct gaps over 1.2 eV, it missed the refractive index measured below the gap by 3% on average."}, "notes": ["If p, d or f levels of Te form a band edge, spin–orbit coupling mixes them, which can brighten a weak or forbidden transition, though not one that parity forbids. The 4f electrons of Nd are held in the core, so every transition from or to them is missing, and the real crystal can absorb light below these onsets.", "The onsets share the error of HSE06's gap. In our tests on six semiconductors with 4f electrons in the core, HSE06's gap was narrower than the measured one, mostly an edge of absorption, by 0.35 eV on average and by up to 0.6.", "Coordinates of k are in the reciprocal axes of the conventional cell.", "The remaining notes are on the crystal's structure and ground state.", "Nd is calculated as trivalent, with its 4f electrons held in the core, so their moment and levels are left out. Its PAW file is pslibrary's, regenerated with an added f projector that was set by agreement with VASP.", "The gap in r²SCAN+rVV10 is typically 20 to 30% too narrow, by our tests.", "With spin–orbit coupling a gap in r²SCAN+rVV10 is usually too narrow, so it needn't be nearer the real one than the gap without.", "The ground state's values with spin–orbit coupling are our DFT code's without it, plus the changes that VASP finds in r²SCAN, since our DFT code can't add it with our PAW files that hold 4f electrons in the core."], "caution": "Some of these results are doubtful; see the notes after them.", "structure": {"cell": {"a": 7.755, "b": 13.431, "c": 7.872, "beta": 109.19}, "sites": [["Na", "2a", 0, 0, 0], ["Na", "4g", 0, 0.3311, 0], ["Nd", "4h", 0, 0.1664, 0.5], ["Y", "2d", 0, 0.5, 0.5], ["Te", "4i", 0.2543, 0, 0.7406], ["Te", "8j", 0.2433, 0.3369, 0.7407]], "relaxed_in": "r²SCAN+rVV10", "starting_structure": "a calculated one from the Alexandria database"}, "values": {"refractive_index_at_long_wavelengths": 2.63, "electronic_permittivity": 6.92, "refractive_index_at_589_nm": 3.0, "refractive_index_at_589_nm_by_polarisation": {"perpendicular to the ab plane": 2.79, "along b": 3.1, "along a": 3.1}, "birefringence_at_long_wavelengths": 0.168, "birefringence_at_589_nm": 0.313, "abbe_number": null, "onset_of_direct_absorption_at_1_per_μm_eV": 2.73, "onset_above_band_gap_eV": 0.99, "onset_of_direct_absorption_at_10_per_μm_eV": 2.81, "direct_absorption_at_589_nm_per_μm": 0, "efficiency_of_an_ideal_solar_cell_0.5_μm_thick_by_direct_absorption_percent": 5.5}, "ground_state": {"method": "r²SCAN+rVV10", "program": "our DFT code", "energy_above_hull_meV_per_atom": 2, "magnetic_order_without_4f_moments": "none"}, "notes_on_the_results": {"notes": ["Every transition is moved up by 0.38 eV, which makes the least direct gap 2.32 eV, as in HSE06. The band gap in HSE06 is 1.74 eV, and without phonons nothing is absorbed between the two.", "The transition across r²SCAN+rVV10's least direct gap, at the zone-boundary point k = (0.5, 0.5, −0.5), is forbidden or nearly so: its Kane energy 2|p|²/m is under 0.01 eV. The first transition at that point whose mean Kane energy is 1 eV or more lies 0.45 eV higher.", "Direct absorption that is under 1 per μm, but can still matter in a thick piece, begins at the least direct gap of 2.32 eV.", "The polarisations' onsets lie close together: their spread, from where one reaches 1 per μm to where all do, is 0.04 eV.", "Up to 9 eV, the mean ε₂, smoothed by 0.1 eV, has peaks of 15 at 3.0 eV and 11 at 5.1 eV.", "The mean index rises by 0.5242 from 656 to 486 nm, for an Abbe number of 3.8, which doesn't count, since the crystal absorbs at or near those wavelengths.", "Sunlight (AM1.5G) offers 21.2 mA/cm² above the band gap of 1.74 eV, of which a film 500 nm thick on a mirror, with no reflection at its front, absorbs 4.3 by direct transitions. With only the radiative loss of a perfect absorber with that gap, a film's efficiency would be 5.5%. With so indirect a gap a real film also absorbs with a phonon's help, as silicon does, and could be far more efficient.", "Spin–orbit coupling, which is left out, narrows the least direct gap by an estimated 0.11 eV, and may move the onsets by as much.", "The remaining notes are on the crystal's structure and ground state.", "The ground state's band edges weren't searched for again with spin–orbit coupling, so its gap with that may be too wide."]}, "run_times": {"this_property": ["Our DFT code, HSE06 single point with band energies (12 atoms, 36 k-points, bands at 5 k-points): 3.2 min on 16 vCPUs (Intel Xeon).", "Our DFT code, r²SCAN+rVV10 single point with independent-particle optics (12 atoms, 45 k-points, 161 bands, k·p interpolation between the k-points): 3.3 min on 4 vCPUs (Intel Xeon).", "Our DFT code, r²SCAN+rVV10 single point with independent-particle optics (12 atoms, 45 k-points, 1 k-point for the optics, 39 empty bands): 56 s on 4 vCPUs (Intel Xeon).", "Together these used 68 vCPU-minutes."]}}